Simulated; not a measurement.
{"formula": "ZnF2", "space_group": "Cmce", "property": "effective masses", "method": {"name": "r²SCAN+rVV10 without spin–orbit coupling or phonons, as the bare bands' conductivity masses, averaged over each edge's carriers at 300 K", "program": "The DFT code and BoltzTraP2 26.3.1", "known_error": "We have no test on bands as narrow as its holes', whose masses depend strongly on the functional, and whose real carriers often hop as small polarons, while in our tests the electrons' masses of 12 semiconductors were 8% off HSE06's."}, "notes": ["The layers lie in the ab plane.", "A carrier's mass is the harmonic mean over directions.", "The distance to the next band is the least at one k-point, among the states within 0.1 eV of the edge.", "The remaining notes are on the crystal's structure and ground state.", "The gap of a halide in r²SCAN+rVV10 is typically 25 to 35% too narrow, by our tests."], "caution": "The crystal's structure or ground state is in some doubt; see the notes after the results.", "structure": {"cell": {"a": 3.147, "b": 5.354, "c": 8.473}, "sites": [["Zn", "4a", 0, 0, 0], ["F", "8f", 0, 0.1657, 0.3869]], "relaxed_in": "r²SCAN+rVV10", "starting_structure": "a calculated one from the Open Quantum Materials Database"}, "values": {"electron_mass_mₑ": 0.5, "electron_masses_by_direction_mₑ": {"along b": 0.47, "along a": 0.47, "along c": 0.59}, "electron_mass_within_layers_mₑ": 0.47, "electron_density_of_states_mass_mₑ": 0.5, "effective_density_of_conduction_states_at_300_K_per_cm3": 8.8e+18, "conduction_bottom_at": "Γ", "distance_to_the_next_conduction_band_eV": 1.56, "hole_mass_mₑ": 4.5, "hole_masses_by_direction_mₑ": {"along a": 2.5, "along b": 4.8, "along c": 15}, "hole_mass_within_layers_mₑ": 3.3, "hole_density_of_states_mass_mₑ": 6.6, "effective_density_of_valence_states_at_300_K_per_cm3": 4.2e+20, "valence_top_at": "Γ", "distance_to_the_next_valence_band_eV": 0.0}, "ground_state": {"method": "r²SCAN+rVV10", "program": "dft", "energy_above_hull_meV_per_atom": 101, "magnetic_order": "none"}, "notes_on_the_results": {"notes": ["The remaining notes are on the crystal's structure and ground state.", "The crystal lies 101 meV per atom above another structure of this formula, a measured one (COD 2103615) in space group P4_2/mnm."]}, "run_times": {"this_property": ["r²SCAN+rVV10 single point with band energies, 5 runs (6 atoms, 120 k-points): from 7 s (bands at 92 k-points) to 21 s (bands at 320 k-points) on 4 vCPUs (Intel Xeon), summing to 78 s.", "BoltzTraP2, band interpolation and Boltzmann transport (6 atoms, 5 bands, 497 irreducible k-points): 17 s on 4 vCPUs (AMD EPYC).", "Together these used 6.3 vCPU-minutes."]}}